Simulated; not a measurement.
{"formula": "NaHgPO4", "space_group": "Cmcm", "property": "Seebeck coefficient against doping and temperature", "of": {"carriers": "electrons"}, "method": {"name": "Boltzmann equation at a constant relaxation time, on r²SCAN's bands with spin–orbit coupling", "program": "The DFT code and BoltzTraP2 26.3.1", "known_error": "In our only tests with gaps over 1 eV in r²SCAN, on three oxides and TiCoSb, whose gaps reach 2.2 eV, it fell short of all 14 measured coefficients, typically by a third."}, "notes": ["BoltzTraP2 interpolated the bands from 230 k-points that symmetry leaves distinct, and misses further points near the edges by about 2 meV.", "Each mass is that of one parabolic band with as many electrons and the same conductivity or Seebeck coefficient.", "The values without an axis are for grains of all orientations side by side.", "While one sign of carrier conducts, the coefficient depends on how the relaxation time changes with energy, and not on its length. The second set of values has scattering in proportion to the density of states, which in doped crystals missed measurements by more, nearly always falling short, and sometimes had the wrong sign.", "The highest power factor is sought among the dopings of 10¹⁷ to 10²¹ per cm³ that give the coefficient the carriers' own sign, and leave the Fermi level within 0.5 eV of the gap.", "Doping only moves the Fermi level in the static crystal's bands, which is crude at 10²¹ per cm³. Phonon drag and polarons are left out, and whether the crystal can be so doped or so heated isn't calculated.", "The remaining notes are on the crystal's structure and ground state.", "The gap in r²SCAN is typically 20 to 30% too narrow, by our tests."], "caution": "Some of these results are doubtful; see the notes after them.", "structure": {"cell": {"a": 5.858, "b": 9.394, "c": 6.464}, "sites": [["Na", "4a", 0, 0, 0], ["Hg", "4c", 0, 0.3059, 0.25], ["P", "4c", 0, 0.6391, 0.25], ["O", "8f", 0, 0.254, 0.5645], ["O", "8g", 0.2151, 0.5468, 0.25]], "relaxed_in": "r²SCAN", "starting_structure": "a calculated one from the Materials Project"}, "values": {"net_doping_per_cm3": [1e+18, 1e+19, 1e+20, 1e+21], "seebeck_coefficient_microvolt_per_K": {"300 K": [-389, -200, -62, null], "600 K": [-479, -284, -114, null], "900 K": [-532, -336, -154, null]}, "seebeck_coefficient_with_scattering_by_density_of_states_microvolt_per_K": {"300 K": [-340, -158, -39, null], "600 K": [-430, -237, -78, null], "900 K": [-482, -287, -112, null]}, "seebeck_coefficient_by_axis_microvolt_per_K": {"a": {"300 K": [-390, -200, -62, null], "600 K": [-480, -285, -115, null], "900 K": [-534, -337, -156, null]}, "b": {"300 K": [-390, -200, -62, null], "600 K": [-480, -285, -115, null], "900 K": [-534, -337, -156, null]}, "c": {"300 K": [-389, -199, -61, null], "600 K": [-478, -283, -113, null], "900 K": [-532, -335, -153, null]}}, "conductivity_over_relaxation_time_1e18_per_ohm_m_s": {"300 K": [0.074, 0.73, 7.0, null], "600 K": [0.072, 0.71, 6.9, null], "900 K": [0.069, 0.69, 6.7, null]}, "conductivity_over_relaxation_time_by_axis_1e18_per_ohm_m_s": {"a": {"300 K": [0.036, 0.36, 3.4, null], "600 K": [0.035, 0.35, 3.4, null], "900 K": [0.034, 0.34, 3.3, null]}, "b": {"300 K": [0.049, 0.49, 4.7, null], "600 K": [0.048, 0.48, 4.6, null], "900 K": [0.047, 0.47, 4.5, null]}, "c": {"300 K": [0.14, 1.4, 13, null], "600 K": [0.13, 1.3, 13, null], "900 K": [0.13, 1.3, 12, null]}}, "fermi_level_above_the_conduction_band_bottom_eV": {"300 K": [-0.05, 0.02, 0.17, null], "600 K": [-0.16, -0.03, 0.15, null], "900 K": [-0.29, -0.1, 0.13, null]}, "conductivity_mass_in_electron_masses": {"300 K": [0.38, 0.38, 0.4, null], "600 K": [0.39, 0.4, 0.41, null], "900 K": [0.41, 0.41, 0.42, null]}, "seebeck_mass_in_electron_masses": {"300 K": [0.44, 0.44, 0.45, null], "600 K": [0.45, 0.45, 0.45, null], "900 K": [0.45, 0.45, 0.46, null]}, "highest_power_factor_over_relaxation_time_1e10_W_per_m_K2_s": {"300 K": 3.3, "600 K": 9.0, "900 K": 16}, "doping_at_that_power_factor_per_cm3": {"300 K": 3e+19, "600 K": 7e+19, "900 K": 1e+20}, "seebeck_coefficient_at_that_power_factor_microvolt_per_K": {"300 K": -131, "600 K": -135, "900 K": -136}, "gap_of_these_bands_eV": 2.15}, "ground_state": {"method": "r²SCAN", "program": "dft", "energy_above_hull_meV_per_atom": 0, "magnetic_order": "none"}, "notes_on_the_results": {"notes": ["The bands have a gap of 2.15 eV, against a gap of 2.20 eV without spin–orbit coupling.", "Within 0.3 eV of their bottom, the conduction bands have minima at Γ (one valley).", "A null Seebeck coefficient at one doping is where the Fermi level would lie over 0.5 eV beyond the gap, which wasn't calculated."]}, "run_times": {"this_property": ["r²SCAN+SOC single point with band energies, 3 runs (14 atoms, 48 k-points): from 15 s (bands at 48 k-points) to 25 s (bands at 165 k-points) on 16 vCPUs (AMD EPYC), summing to 57 s.", "BoltzTraP2, band interpolation and Boltzmann transport (14 atoms, 9 bands, 230 irreducible k-points): 4 s on 4 vCPUs (AMD EPYC).", "BoltzTraP2, band interpolation and search for valleys (14 atoms, 9 bands, 230 irreducible k-points): 3 s on 4 vCPUs (AMD EPYC).", "Together these used 16 vCPU-minutes."]}}